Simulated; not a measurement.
{"formula": "C19H18FNO", "space_group": "P2_1", "property": "effective masses", "method": {"name": "r²SCAN+rVV10 without spin–orbit coupling or phonons, as the bare bands' conductivity masses, averaged over each edge's carriers at 300 K", "program": "The DFT code and BoltzTraP2 26.3.1"}, "notes": ["A carrier's mass is the harmonic mean over directions.", "The distance to the next band is the least at one k-point, among the states within 0.1 eV of the edge.", "A density-of-states mass gives the effective density of states at 300 K, and can lie under the conductivity mass where a band isn't parabolic.", "Values are capped at 50 mₑ. A heavier mass is only rough, and the interpolation's noise can make it far too light.", "Coordinates of k are in the reciprocal axes of the conventional cell.", "The remaining notes are on the crystal's structure and ground state.", "In a crystal of molecules, the gap in r²SCAN+rVV10 was typically 35 to 45% narrower than by G₀W₀ in our tests."], "structure": {"cell": {"a": 7.723, "b": 10.284, "c": 9.175, "beta": 95.05}, "sites": [["C", "2a", 0.0039, 0, 0.3422], ["C", "2a", 0.0442, 0.3436, 0.9055], ["C", "2a", 0.0938, 0.9316, 0.109], ["C", "2a", 0.1173, 0.0097, 0.2335], ["C", "2a", 0.1335, 0.4122, 0.672], ["C", "2a", 0.1338, 0.426, 0.2858], ["C", "2a", 0.1539, 0.8942, 0.8468], ["C", "2a", 0.1572, 0.3338, 0.7957], ["C", "2a", 0.2083, 0.7843, 0.7878], ["C", "2a", 0.2238, 0.942, 0.9953], ["C", "2a", 0.2256, 0.6518, 0.3749], ["C", "2a", 0.2668, 0.5256, 0.3339], ["C", "2a", 0.3407, 0.6963, 0.8647], ["C", "2a", 0.3565, 0.7355, 0.4304], ["C", "2a", 0.3777, 0.7311, 0.026], ["C", "2a", 0.3963, 0.8777, 0.0443], ["C", "2a", 0.4292, 0.0703, 0.6015], ["C", "2a", 0.4405, 0.4859, 0.3448], ["C", "2a", 0.4713, 0.1945, 0.5557], ["H", "2a", 0.0214, 0.0633, 0.4369], ["H", "2a", 0.0226, 0.0672, 0.8116], ["H", "2a", 0.0643, 0.283, 1.0025], ["H", "2a", 0.0918, 0.6853, 0.3672], ["H", "2a", 0.1511, 0.7553, 0.6808], ["H", "2a", 0.2232, 0.4066, 0.588], ["H", "2a", 0.2215, 0.0804, 0.2441], ["H", "2a", 0.2645, 0.2656, 0.8077], ["H", "2a", 0.27, 0.6975, 0.0862], ["H", "2a", 0.2953, 0.5957, 0.8524], ["H", "2a", 0.2946, 0.0388, 0.5944], ["H", "2a", 0.3231, 0.8326, 0.4639], ["H", "2a", 0.3699, 0.2574, 0.5065], ["H", "2a", 0.4348, 0.9048, 0.1578], ["H", "2a", 0.4614, 0.7, 0.8094], ["H", "2a", 0.4708, 0.3882, 0.3112], ["H", "2a", 0.4948, 0.9152, 0.9761], ["H", "2a", 0.4939, 0.6813, 0.0729], ["O", "2a", 0.162, 0.3099, 0.3062], ["N", "2a", 0.0195, 0.9727, 0.7807], ["F", "2a", 0.2566, 0.0784, 0.9785]], "relaxed_in": "r²SCAN+rVV10", "starting_structure": "a measured one from the Crystallography Open Database"}, "values": {"electron_mass_mₑ": 21, "electron_masses_by_direction_mₑ": {"along a": 9.6, "along b": 36, "normal to the ab plane": "over 50"}, "electron_density_of_states_mass_mₑ": 14, "effective_density_of_conduction_states_at_300_K_per_cm3": 1.3e+21, "conduction_bottom_at": "zone-boundary point k = (0.5, 0, −0.5)", "distance_to_the_next_conduction_band_eV": 0.0, "hole_mass_mₑ": 34, "hole_masses_by_direction_mₑ": {"at 2° from a": 23, "along b": 27, "at 2° from the normal to the ab plane": "over 50"}, "hole_density_of_states_mass_mₑ": 13, "effective_density_of_valence_states_at_300_K_per_cm3": 1.2e+21, "valence_top_at": "zone-boundary point k = (0.5, 0, 0)", "distance_to_the_next_valence_band_eV": 0.0}, "ground_state": {"method": "r²SCAN+rVV10", "program": "dft", "energy_above_hull_meV_per_atom": 186, "magnetic_order": "none"}, "notes_on_the_results": {"notes": ["The conduction band comes within 0.02 eV of its bottom at the zone-boundary point k = (0.5, 0, 0) too.", "Electrons, whose edge lies at the zone-boundary point k = (0.5, 0, −0.5): 9.61 mₑ along a, 36.2 along b and 85 normal to the ab plane, with a harmonic mean of 20.9. Their band comes within 0.02 eV of that edge at the zone-boundary point k = (0.5, 0, 0), where the gap counts as direct. Their density-of-states mass, with all bands and valleys, is 13.8 mₑ. At the edge's own wavevector, the next band lies 0.02 eV higher. Among the states within 0.1 eV of the edge, that vertical distance falls to zero.", "Holes, whose edge lies at the zone-boundary point k = (0.5, 0, 0): 23.2 mₑ at 2° from a, 26.7 along b and 120 at 2° from the normal to the ab plane, with a harmonic mean of 33.7. Their density-of-states mass, with all bands and valleys, is 12.9 mₑ. At the edge's own wavevector, the next band lies 0.04 eV lower. Among the states within 0.1 eV of the edge, that vertical distance falls to zero."], "on_the_method": {"known_error": "We have no test on crystals of molecules or on bands as narrow as its electrons' and holes', whose masses depend strongly on the functional, and whose real carriers often hop as small polarons."}}, "run_times": {"this_property": ["r²SCAN+rVV10 single point with band energies, 5 runs (80 atoms, 16 k-points): from 22 s (bands at 1 k-point) to 5.3 min (bands at 320 k-points) on 16 vCPUs, summing to 9.0 min.", "BoltzTraP2, band interpolation and Boltzmann transport (80 atoms, 4 bands, 49 irreducible k-points): 3 s on 4 vCPUs (AMD EPYC).", "Together these used 2.4 vCPU-hours."]}}